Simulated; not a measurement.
{"material": "amorphous SiO₂/largely crystalline HfO₂ with an oxide layer of 50% Ge and 50% Nb", "family": "dipole layers between amorphous silica and largely crystalline hafnia", "design": {"dopant": "Nb", "codopant": "Ge", "share": 50}, "added_cations_1e14_per_cm2": {"Ge": 3.63, "Nb": 3.63}, "method": "Learned potentials made this structure. NEP89 quenched the two films, and PET-MAD relaxed them, and then, with every mass set to 25 u, melted the middle of the stack at 5000 K, held it at 3200 K for 4.5 ps, cooled it to 1400 K in 9 ps and then to 100 K, and relaxed it. r²SCAN at 500 eV (PAW, Γ point, dipole correction) then relaxed it for up to 12 steps, towards 0.12 eV/Å. Atoms tagged 0 stayed where the potentials put them, and those tagged 2 moved as one body. The undoped stacks' and crystalline oxides' values were calculated beforehand in the DFT code, with the same PAW files. A threshold shift is the vacuum step of a blank, which is the same stack with a layer of HfO₂, less this stack's.", "check_against_measurements": "This method missed its check: for six elements, differences between mean shifts were 0.32 V off, where 0.25 was allowed and predicting no change gives 0.44. That supports a large change's direction, and not its size. The other quantities are unchecked. No measured shift was compared for Ge. No measured shift was compared for Nb.", "limits": "There is no silicon channel, gate metal or fixed charge, and the layer was put at the interface by hand. The potentials have no explicit long-range electrostatics. PET-MAD's energies favour large dipoles more than r²SCAN's do, so it probably exaggerates differences between layers. The slab's free faces can set its gap. The melt's height is fixed by an assumed volume for each oxide, which the added thickness mostly repeats.", "note": "This is one small glass. Its step scatters from glass to glass by 0.6 to 1.2 V, depending on the layer, so only the mean of many is a prediction. A state's shares are as the DFT code divides it among the atoms, and another division would give other shares.", "zero_of_the_shifts": "The blank only adds HfO₂ to HfO₂, which should shift nothing, yet its vacuum step lies 0.26 ± 0.05 V from that of the stack with no layer, for an unknown cause. So the zero of these shifts is unsure by about that much, and those from the blank were mostly more negative than the measured ones. This layer's mean shift is negative from the blank and positive from the stack with no layer, so the calculation doesn't show which way it moves a threshold.", "threshold_shift_of_all_cells_V": {"mean": -0.135, "standard_error": 0.064, "cells": 125, "mean_from_the_stack_with_no_layer": 0.124}, "r2SCAN": {"vacuum_step_hafnia_less_silica_eV": -3.055, "slab_gap_eV": 2.36, "highest_filled_state_shares": {"Si": 0.03, "O": 0.96, "Hf": 0.01, "Ge": 0.01, "Nb": 0.0}, "lowest_empty_state_shares": {"Si": 0.0, "O": 0.35, "Hf": 0.07, "Ge": 0.03, "Nb": 0.55}, "threshold_shift_V": 1.277, "largest_force_left_eV_per_angstrom": 0.269, "dopants": {"Ge": {"effective_coordination_number": 4.41, "oxygen_bond_angstrom": 1.787, "share_of_its_oxygens_on_Si": 0.22, "share_of_its_oxygens_on_Hf": 0.56}, "Nb": {"effective_coordination_number": 4.48, "oxygen_bond_angstrom": 1.91, "share_of_its_oxygens_on_Si": 0.11, "share_of_its_oxygens_on_Hf": 0.61}}, "Si_O_Si_bridges": 43, "oxygens_on_one_Si": 10, "O_O_bonds": 0}, "structure_from_the_learned_potentials": {"cell_angstrom": [10.5, 10.5, 29.0], "elements": "Si O O Si O O O O O O O O O O Si O O O O Si O Si O Si O O O Si O O Si O Si Si O O O O O Si O O Si Si Si Si Si O O O O O O Si Si O O O Si Si Si Si O O O O O O Si Si O O O O O Hf O O Hf Hf O O O Hf Hf O Hf O Hf O O Hf O O O O O O O O O O Hf Hf O Hf O Hf Hf Hf O O Hf O O O O O O O O Hf O O O O O O Hf O O Hf O Hf Hf O Hf O Hf Hf Hf O O O Ge O O O Nb O O Nb O O O O Nb O O O O O Ge Ge Ge O Nb O O O", "tags": "01100000110010110111111101010010011001101110101111100110110000110000011012222112121222122211122222122121112111112111221112112121122211112221212211111111111111111111111111", "positions_angstrom": [[5.218, 5.362, 7.789], [0.198, 4.525, 20.431], [8.225, 3.842, 8.98], [4.324, 3.213, 5.9], [1.137, 1.319, 5.716], [6.629, 0.207, 5.918], [0.399, 10.289, 7.87], [4.559, 6.758, 7.23], [10.008, 5.62, 9.897], [0.727, 0.918, 11.266], [2.836, 3.386, 5.258], [2.194, 7.564, 6.446], [0.863, 7.903, 9.584], [7.838, 1.337, 8.036], [1.996, 3.668, 9.02], [7.715, 6.39, 9.225], [4.456, 1.588, 6.029], [9.41, 9.609, 9.751], [4.888, 4.111, 11.648], [7.402, 0.341, 13.276], [5.3, 5.153, 9.361], [4.128, 10.057, 9.236], [2.958, 0.587, 9.777], [4.942, 3.727, 10.114], [0.028, 6.51, 5.298], [8.757, 7.604, 11.462], [10.154, 7.907, 7.451], [7.368, 7.161, 10.616], [5.563, 3.87, 5.024], [4.366, 4.037, 7.323], [10.292, 2.233, 10.916], [4.326, 9.26, 6.077], [7.028, 4.199, 5.726], [8.858, 5.297, 8.818], [7.074, 8.737, 10.241], [3.38, 8.829, 8.442], [7.637, 2.713, 5.934], [8.429, 10.228, 12.164], [2.796, 2.354, 11.881], [1.472, 2.885, 5.995], [1.566, 6.11, 11.469], [4.777, 9.554, 10.646], [4.674, 9.939, 12.239], [0.607, 7.782, 6.128], [0.972, 6.306, 9.974], [0.201, 0.11, 6.249], [8.475, 9.16, 10.977], [1.92, 4.301, 13.545], [9.927, 3.128, 12.231], [7.974, 1.782, 13.777], [3.109, 10.409, 12.326], [1.792, 2.91, 7.586], [9.182, 0.542, 5.937], [2.142, 5.816, 12.954], [7.694, 2.367, 9.294], [9.522, 5.233, 7.347], [6.133, 2.597, 9.784], [3.463, 3.283, 9.593], [10.381, 8.952, 8.683], [7.81, 1.194, 6.434], [5.103, 0.162, 6.47], [3.623, 8.076, 7.017], [1.875, 5.318, 8.99], [8.815, 1.811, 10.347], [5.194, 0.178, 8.078], [0.514, 9.245, 5.413], [6.644, 5.122, 7.021], [0.252, 3.848, 5.521], [9.777, 5.136, 5.76], [2.367, 0.911, 11.276], [0.749, 3.101, 9.922], [8.309, 4.967, 5.038], [7.148, 1.722, 20.029], [5.423, 8.349, 22.151], [5.424, 5.63, 21.967], [1.926, 6.884, 23.549], [1.925, 5.631, 21.967], [0.222, 5.508, 16.685], [8.95, 5.447, 19.9], [5.421, 1.629, 23.54], [5.242, 9.801, 18.408], [3.671, 0.336, 23.905], [1.745, 4.278, 18.412], [7.172, 9.467, 22.437], [0.173, 4.222, 22.454], [1.92, 3.104, 22.158], [1.882, 0.647, 19.764], [7.169, 2.776, 23.974], [8.92, 1.629, 23.543], [8.922, 3.107, 22.162], [6.973, 8.566, 16.673], [3.683, 3.182, 18.516], [3.641, 4.781, 20.179], [7.172, 8.031, 23.971], [1.916, 0.381, 21.954], [8.927, 5.635, 21.973], [8.919, 0.382, 21.954], [1.925, 8.351, 22.15], [2.27, 1.664, 14.624], [0.17, 2.776, 23.976], [5.421, 0.378, 21.953], [3.717, 3.2, 16.538], [3.672, 4.219, 22.447], [8.913, 0.534, 19.66], [10.468, 6.82, 19.455], [6.858, 8.524, 18.657], [3.674, 8.033, 23.969], [1.781, 5.696, 19.878], [5.533, 5.427, 12.974], [5.606, 5.655, 19.811], [7.233, 4.398, 20.327], [3.55, 9.66, 20.184], [5.424, 6.883, 23.55], [9.467, 4.474, 14.463], [1.942, 9.715, 18.093], [0.111, 1.57, 19.717], [7.169, 0.334, 23.91], [3.676, 5.588, 23.922], [5.335, 1.908, 18.172], [0.203, 2.664, 16.475], [5.797, 6.881, 14.771], [3.674, 9.467, 22.433], [2.333, 7.432, 18.884], [10.346, 10.487, 15.772], [7.174, 5.588, 23.927], [0.248, 9.583, 20.196], [8.924, 8.354, 22.159], [7.144, 9.684, 20.28], [8.885, 9.192, 16.004], [5.423, 3.103, 22.155], [0.181, 5.588, 23.93], [1.919, 1.629, 23.541], [4.594, 3.169, 14.054], [5.35, 0.702, 19.863], [1.372, 1.132, 16.257], [4.092, 8.377, 16.63], [0.174, 9.469, 22.435], [0.168, 0.334, 23.91], [8.926, 6.886, 23.555], [7.22, 2.852, 18.247], [7.172, 4.221, 22.452], [3.633, 1.849, 20.145], [3.67, 2.777, 23.971], [0.178, 8.032, 23.969], [0.199, 3.979, 17.535], [7.246, 4.394, 13.1], [0.055, 8.058, 16.795], [1.104, 6.648, 13.956], [5.149, 2.288, 15.723], [8.942, 7.451, 14.926], [4.813, 8.917, 13.493], [0.467, 8.447, 18.517], [5.042, 0.5, 15.585], [8.962, 9.241, 18.305], [5.02, 7.427, 19.06], [7.411, 9.821, 14.564], [5.45, 8.562, 15.28], [7.461, 6.737, 19.359], [3.665, 6.193, 13.128], [6.266, 6.572, 11.59], [9.08, 4.123, 18.32], [8.388, 1.31, 17.905], [2.914, 2.87, 13.528], [8.586, 3.376, 13.331], [3.735, 8.664, 18.47], [2.305, 1.649, 18.016], [10.164, 6.092, 14.992], [5.922, 0.476, 12.572], [6.802, 2.96, 16.254], [5.477, 4.398, 18.37]]}, "structure_after_r2SCAN": {"cell_angstrom": [10.5, 10.5, 29.0], "elements": "Si O O Si O O O O O O O O O O Si O O O O Si O Si O Si O O O Si O O Si O Si Si O O O O O Si O O Si Si Si Si Si O O O O O O Si Si O O O Si Si Si Si O O O O O O Si Si O O O O O Hf O O Hf Hf O O O Hf Hf O Hf O Hf O O Hf O O O O O O O O O O Hf Hf O Hf O Hf Hf Hf O O Hf O O O O O O O O Hf O O O O O O Hf O O Hf O Hf Hf O Hf O Hf Hf Hf O O O Ge O O O Nb O O Nb O O O O Nb O O O O O Ge Ge Ge O Nb O O O", "tags": "01100000110010110111111101010010011001101110101111100110110000110000011012222112121222122211122222122121112111112111221112112121122211112221212211111111111111111111111111", "positions_angstrom": [[5.218, 5.362, 7.789], [-0.293, 3.851, 20.208], [8.146, 3.866, 8.969], [4.324, 3.213, 5.9], [1.137, 1.319, 5.716], [6.629, 0.207, 5.918], [0.399, 10.289, 7.87], [4.559, 6.758, 7.23], [9.917, 5.642, 9.892], [0.655, 0.875, 11.202], [2.836, 3.386, 5.258], [2.194, 7.564, 6.446], [0.835, 7.896, 9.603], [7.838, 1.337, 8.036], [1.965, 3.673, 9.008], [7.656, 6.431, 9.119], [4.456, 1.588, 6.029], [9.441, 9.642, 9.754], [4.775, 4.079, 11.658], [7.345, 0.503, 13.189], [5.295, 5.118, 9.361], [4.128, 10.057, 9.213], [2.915, 0.546, 9.721], [4.897, 3.702, 10.108], [0.028, 6.51, 5.298], [8.548, 7.682, 11.398], [10.154, 7.907, 7.451], [7.24, 7.283, 10.432], [5.563, 3.87, 5.024], [4.366, 4.037, 7.323], [10.266, 2.223, 10.858], [4.326, 9.26, 6.077], [7.028, 4.199, 5.726], [8.797, 5.31, 8.785], [7.052, 8.853, 9.97], [3.38, 8.829, 8.442], [7.637, 2.713, 5.934], [8.263, 10.306, 12.047], [2.699, 2.329, 11.7], [1.472, 2.885, 5.995], [1.402, 6.074, 11.514], [4.781, 9.579, 10.631], [4.6, 9.871, 12.225], [0.607, 7.782, 6.128], [0.894, 6.294, 9.987], [0.201, 0.11, 6.249], [8.371, 9.236, 10.87], [1.868, 4.25, 13.561], [9.963, 3.175, 12.154], [7.818, 2.026, 13.489], [3.042, 10.372, 12.281], [1.792, 2.91, 7.586], [9.182, 0.542, 5.937], [2.004, 5.776, 12.984], [7.651, 2.377, 9.279], [9.522, 5.233, 7.347], [6.094, 2.573, 9.802], [3.435, 3.284, 9.553], [10.381, 8.952, 8.683], [7.81, 1.194, 6.434], [5.103, 0.162, 6.47], [3.623, 8.076, 7.017], [1.824, 5.32, 9.024], [8.765, 1.844, 10.344], [5.194, 0.178, 8.078], [0.514, 9.245, 5.413], [6.644, 5.122, 7.021], [0.252, 3.848, 5.521], [9.777, 5.136, 5.76], [2.293, 0.846, 11.195], [0.699, 3.082, 9.856], [8.309, 4.967, 5.038], [6.732, 1.038, 19.791], [4.947, 7.654, 21.938], [4.948, 4.935, 21.754], [1.45, 6.19, 23.335], [1.449, 4.936, 21.754], [-0.376, 5.268, 16.697], [8.467, 4.814, 19.67], [4.945, 0.934, 23.327], [4.753, 9.168, 18.226], [3.195, -0.359, 23.692], [1.273, 3.73, 18.12], [6.696, 8.772, 22.224], [-0.303, 3.527, 22.241], [1.444, 2.409, 21.945], [1.404, 0.001, 19.597], [6.693, 2.081, 23.761], [8.444, 0.934, 23.329], [8.446, 2.412, 21.948], [6.491, 8.344, 16.407], [3.191, 2.519, 18.345], [3.164, 4.088, 19.972], [6.696, 7.336, 23.757], [1.44, -0.314, 21.74], [8.451, 4.94, 21.76], [8.443, -0.313, 21.74], [1.449, 7.656, 21.937], [1.71, 1.472, 14.15], [-0.306, 2.081, 23.763], [4.945, -0.317, 21.739], [3.09, 2.326, 16.322], [3.196, 3.524, 22.234], [8.461, -0.173, 19.484], [10.007, 6.192, 19.313], [6.416, 7.9, 18.377], [3.198, 7.338, 23.756], [1.298, 5.017, 19.673], [5.467, 5.599, 12.714], [5.138, 4.991, 19.556], [6.755, 3.751, 20.107], [3.146, 8.997, 20.073], [4.948, 6.188, 23.336], [9.284, 4.662, 14.269], [1.638, 9.016, 18.079], [-0.391, 0.885, 19.627], [6.693, -0.36, 23.696], [3.2, 4.893, 23.708], [4.868, 1.282, 17.987], [-0.244, 2.42, 16.049], [5.58, 6.532, 14.672], [3.198, 8.772, 22.22], [1.883, 6.736, 18.723], [10.263, 10.144, 15.778], [6.698, 4.893, 23.714], [-0.215, 8.914, 20.0], [8.448, 7.659, 21.946], [6.66, 8.982, 20.063], [8.538, 9.202, 15.939], [4.947, 2.408, 21.942], [-0.295, 4.894, 23.717], [1.443, 0.934, 23.328], [4.305, 2.566, 14.01], [4.896, 0.04, 19.667], [1.104, 1.021, 15.931], [3.588, 7.721, 16.486], [-0.302, 8.774, 22.222], [-0.308, -0.361, 23.697], [8.45, 6.191, 23.342], [6.82, 2.147, 18.001], [6.696, 3.526, 22.239], [3.174, 1.193, 19.955], [3.194, 2.082, 23.757], [-0.298, 7.337, 23.756], [-0.309, 3.629, 17.219], [7.252, 4.638, 12.646], [-0.24, 7.699, 16.582], [0.985, 6.588, 14.042], [4.698, 1.595, 15.582], [8.643, 7.535, 14.734], [4.731, 8.683, 13.334], [0.086, 7.795, 18.358], [4.538, -0.211, 15.432], [8.521, 8.575, 18.167], [4.573, 6.797, 18.868], [7.537, 10.187, 14.579], [4.927, 8.132, 15.197], [6.985, 6.061, 19.017], [3.528, 6.182, 13.075], [6.0, 6.808, 11.316], [8.59, 3.489, 18.089], [7.935, 0.534, 17.624], [2.65, 2.722, 13.37], [8.519, 3.566, 13.052], [3.263, 8.015, 18.327], [1.707, 1.083, 17.911], [9.916, 6.23, 14.996], [5.781, 0.437, 12.682], [6.363, 2.265, 16.07], [4.957, 3.762, 18.106]]}, "run_times": ["melt and quench of 2 cells with the learned potential PET-MAD, 64 runs (170 atoms): 2,487 to 5,472 s each on 4 vCPUs (AMD EPYC, Intel Xeon).", "r²SCAN relaxation, 128 runs (170 atoms): 121 to 1,749 s each on 16 vCPUs (AMD EPYC, Intel Xeon).", "HSE06 single point, 4 runs (170 atoms): 461 to 986 s each on 16 vCPUs (AMD EPYC, Intel Xeon)."]}